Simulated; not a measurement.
{"material": "amorphous SiO₂/largely crystalline HfO₂ with an oxide layer of 50% Nb and 50% W", "family": "dipole layers between amorphous silica and largely crystalline hafnia", "design": {"dopant": "W", "codopant": "Nb", "share": 50}, "added_cations_1e14_per_cm2": {"Nb": 3.63, "W": 3.63}, "method": "Learned potentials made this structure. NEP89 quenched the two films, and PET-MAD relaxed them, and then, with every mass set to 25 u, melted the middle of the stack at 5000 K, held it at 3200 K for 4.5 ps, cooled it to 1400 K in 9 ps and then to 100 K, and relaxed it. r²SCAN at 500 eV (PAW, Γ point, dipole correction) then relaxed it for up to 12 steps, towards 0.12 eV/Å. Atoms tagged 0 stayed where the potentials put them, and those tagged 2 moved as one body. The undoped stacks' and crystalline oxides' values were calculated beforehand in the DFT code, with the same PAW files. A threshold shift is the vacuum step of a blank, which is the same stack with a layer of HfO₂, less this stack's.", "check_against_measurements": "This method missed its check: for six elements, differences between mean shifts were 0.32 V off, where 0.25 was allowed and predicting no change gives 0.44. That supports a large change's direction, and not its size. The other quantities are unchecked. No measured shift was compared for Nb. No measured shift was compared for W.", "limits": "There is no silicon channel, gate metal or fixed charge, and the layer was put at the interface by hand. The potentials have no explicit long-range electrostatics. PET-MAD's energies favour large dipoles more than r²SCAN's do, so it probably exaggerates differences between layers. The slab's free faces can set its gap. The melt's height is fixed by an assumed volume for each oxide, which the added thickness mostly repeats.", "note": "This is one small glass. Its step scatters from glass to glass by 0.6 to 1.2 V, depending on the layer, so only the mean of many is a prediction. A state's shares are as the DFT code divides it among the atoms, and another division would give other shares.", "zero_of_the_shifts": "The blank only adds HfO₂ to HfO₂, which should shift nothing, yet its vacuum step lies 0.26 ± 0.05 V from that of the stack with no layer, for an unknown cause. So the zero of these shifts is unsure by about that much, and those from the blank were mostly more negative than the measured ones. This layer's mean shift is negative from the blank and positive from the stack with no layer, so the calculation doesn't show which way it moves a threshold.", "threshold_shift_of_all_cells_V": {"mean": -0.251, "standard_error": 0.067, "cells": 125, "mean_from_the_stack_with_no_layer": 0.015}, "r2SCAN": {"vacuum_step_hafnia_less_silica_eV": -0.763, "slab_gap_eV": 2.776, "highest_filled_state_shares": {"O": 0.95, "Si": 0.0, "Hf": 0.04, "Nb": 0.0, "W": 0.0}, "lowest_empty_state_shares": {"O": 0.37, "Si": 0.0, "Hf": 0.04, "Nb": 0.0, "W": 0.58}, "threshold_shift_V": -0.62, "largest_force_left_eV_per_angstrom": 0.102, "dopants": {"Nb": {"effective_coordination_number": 4.92, "oxygen_bond_angstrom": 1.949, "share_of_its_oxygens_on_Si": 0.1, "share_of_its_oxygens_on_Hf": 0.85}, "W": {"effective_coordination_number": 4.41, "oxygen_bond_angstrom": 1.823, "share_of_its_oxygens_on_Si": 0.11, "share_of_its_oxygens_on_Hf": 0.67}}, "Si_O_Si_bridges": 45, "oxygens_on_one_Si": 6, "O_O_bonds": 0}, "structure_from_the_learned_potentials": {"cell_angstrom": [10.5, 10.5, 30.0], "elements": "O O O O O O O O Si O Si O O O Si O Si O O Si O Si O O Si Si Si O O O Si O O O Si O Si O O O Si O O O O O O O O Si Si Si Si O Si O O O O Si O O Si O Si O Si O O O Si Si Hf O O Hf Hf O O O O Hf O O O O O Hf O Hf O O O O Hf O O Hf O Hf O Hf O O O O O O Hf O O O O Hf Hf Hf O Hf O O Hf O O O Hf O Hf O O O Hf Hf O O Hf O Hf O O O Hf O Hf O O O O O O Nb O Nb Nb O O O W O O O O W W O O O O W O Nb O O O O", "tags": "001010101101101100101000000111100101010101101000101000101111001110101011212122221212212111121121211212122211222212112122112122122122112111121211111111111111111111111111111111", "positions_angstrom": [[5.346, 7.885, 5.33], [6.791, 5.822, 5.73], [8.571, 9.676, 9.66], [0.037, 2.566, 6.546], [6.782, 6.242, 11.812], [3.437, 4.273, 7.964], [8.209, 3.87, 11.65], [1.665, 0.792, 5.577], [3.755, 8.636, 11.106], [7.352, 1.534, 10.309], [1.586, 2.216, 6.34], [7.146, 4.962, 9.578], [10.278, 8.061, 11.022], [2.336, 8.826, 7.076], [8.284, 0.707, 9.21], [1.781, 3.638, 9.715], [7.77, 0.373, 6.178], [4.191, 5.452, 5.706], [5.913, 3.506, 11.568], [1.474, 7.513, 7.552], [2.128, 4.062, 13.292], [8.383, 5.905, 6.0], [7.542, 0.557, 7.774], [5.347, 9.317, 7.526], [9.937, 8.491, 5.79], [5.214, 8.133, 8.64], [2.143, 9.734, 5.715], [0.084, 2.879, 11.394], [9.202, 5.995, 18.68], [3.897, 8.317, 9.524], [9.166, 9.237, 11.102], [5.153, 6.782, 7.725], [8.458, 3.424, 7.865], [1.65, 0.937, 10.641], [2.932, 2.97, 8.779], [3.828, 10.243, 11.239], [5.375, 6.476, 6.128], [3.589, 2.084, 12.233], [8.534, 5.994, 7.625], [2.355, 7.946, 11.539], [9.028, 3.075, 6.367], [3.879, 5.132, 11.455], [9.857, 4.769, 9.59], [8.937, 9.77, 5.879], [0.962, 5.652, 11.266], [9.098, 7.178, 5.253], [3.725, 9.862, 5.274], [1.899, 6.135, 6.772], [7.645, 1.778, 13.013], [8.52, 4.809, 8.735], [6.548, 7.795, 11.337], [2.922, 4.879, 6.534], [5.168, 9.394, 5.897], [10.449, 7.977, 7.244], [1.426, 3.878, 14.798], [0.84, 8.941, 5.01], [6.434, 7.968, 9.713], [9.781, 1.393, 9.362], [9.865, 0.142, 11.665], [0.095, 1.348, 10.789], [6.382, 10.398, 5.464], [2.355, 1.893, 7.726], [1.135, 7.197, 10.733], [3.887, 2.057, 9.718], [7.291, 2.461, 11.639], [8.192, 1.866, 5.67], [3.224, 1.18, 10.932], [2.261, 3.598, 5.742], [1.477, 7.199, 9.145], [8.988, 4.465, 5.515], [0.54, 4.238, 10.551], [6.949, 4.801, 11.169], [4.0, 2.417, 24.564], [9.418, 0.756, 21.222], [2.711, 4.17, 24.934], [0.299, 7.559, 19.298], [1.335, 4.169, 23.464], [0.212, 9.42, 23.168], [7.992, 5.913, 22.974], [7.987, 9.414, 22.973], [1.088, 2.385, 19.494], [3.997, 9.417, 24.565], [3.92, 8.728, 19.265], [5.466, 5.918, 23.167], [5.151, 7.668, 24.986], [3.97, 6.185, 19.298], [2.738, 9.418, 22.982], [5.015, 4.276, 18.902], [1.646, 7.601, 21.178], [8.068, 5.87, 20.807], [5.196, 9.065, 16.866], [7.956, 7.666, 24.926], [6.857, 0.679, 21.281], [9.612, 6.061, 15.742], [1.334, 7.67, 23.466], [8.993, 2.119, 19.102], [2.706, 0.668, 24.936], [2.722, 9.482, 20.84], [6.784, 7.657, 21.347], [4.002, 5.917, 24.562], [8.843, 3.793, 17.316], [6.586, 4.169, 23.459], [4.242, 7.586, 21.449], [10.397, 7.67, 24.99], [5.153, 4.168, 24.987], [2.708, 7.67, 24.938], [2.191, 2.64, 15.557], [6.568, 3.044, 19.379], [9.245, 9.417, 24.557], [2.742, 5.921, 22.981], [0.215, 2.42, 23.168], [5.461, 9.42, 23.169], [1.626, 4.114, 21.404], [9.247, 2.419, 24.558], [4.863, 10.429, 18.436], [10.134, 3.989, 18.809], [5.148, 0.669, 24.989], [2.779, 2.474, 20.719], [7.955, 0.67, 24.922], [10.395, 0.669, 24.986], [5.846, 5.131, 15.683], [0.597, 0.981, 17.579], [7.958, 4.171, 24.935], [6.365, 6.006, 19.554], [6.578, 0.67, 23.457], [7.989, 2.427, 22.974], [7.978, 9.511, 20.786], [0.218, 5.921, 23.173], [10.4, 4.167, 24.988], [3.889, 0.632, 20.21], [1.332, 0.669, 23.464], [9.247, 5.917, 24.56], [6.916, 4.244, 21.47], [9.265, 4.224, 20.644], [6.581, 7.669, 23.456], [6.337, 8.998, 19.425], [2.698, 5.739, 20.907], [5.074, 8.146, 11.916], [1.584, 0.673, 21.32], [2.74, 2.416, 22.982], [8.516, 2.92, 14.448], [5.463, 2.42, 23.169], [7.874, 2.492, 20.876], [6.558, 0.811, 18.032], [5.492, 7.003, 14.81], [4.158, 5.219, 17.028], [10.408, 3.475, 14.518], [9.083, 9.939, 19.168], [1.825, 5.326, 15.463], [2.065, 2.038, 17.394], [7.346, 4.416, 14.631], [10.473, 0.604, 19.666], [2.302, 5.651, 17.292], [4.1, 4.115, 20.791], [4.718, 4.298, 14.104], [9.88, 8.144, 17.583], [3.819, 3.897, 12.641], [6.023, 3.552, 17.042], [1.144, 9.484, 19.519], [6.976, 6.244, 16.961], [6.006, 9.758, 14.247], [8.738, 6.896, 16.924], [5.272, 7.532, 19.996], [3.443, 2.974, 18.694], [1.844, 7.346, 17.552], [1.258, 5.684, 19.335], [1.217, 3.993, 17.506], [6.156, 8.562, 15.447], [9.262, 7.658, 20.682], [7.5, 2.405, 17.567], [7.936, 8.359, 15.859], [3.41, 0.741, 17.336], [7.839, 8.646, 11.872], [7.973, 1.715, 15.874]]}, "structure_after_r2SCAN": {"cell_angstrom": [10.5, 10.5, 30.0], "elements": "O O O O O O O O Si O Si O O O Si O Si O O Si O Si O O Si Si Si O O O Si O O O Si O Si O O O Si O O O O O O O O Si Si Si Si O Si O O O O Si O O Si O Si O Si O O O Si Si Hf O O Hf Hf O O O O Hf O O O O O Hf O Hf O O O O Hf O O Hf O Hf O Hf O O O O O O Hf O O O O Hf Hf Hf O Hf O O Hf O O O Hf O Hf O O O Hf Hf O O Hf O Hf O O O Hf O Hf O O O O O O Nb O Nb Nb O O O W O O O O W W O O O O W O Nb O O O O", "tags": "001010101101101100101000000111100101010101101000101000101111001110101011212122221212212111121121211212122211222212112122112122122122112111121211111111111111111111111111111111", "positions_angstrom": [[5.346, 7.885, 5.33], [6.791, 5.822, 5.73], [8.568, 9.683, 9.658], [0.037, 2.566, 6.546], [6.768, 6.246, 11.806], [3.437, 4.273, 7.964], [8.217, 3.889, 11.661], [1.665, 0.792, 5.577], [3.752, 8.642, 11.103], [7.375, 1.543, 10.348], [1.586, 2.216, 6.34], [7.15, 4.957, 9.582], [10.273, 8.059, 11.001], [2.336, 8.826, 7.076], [8.28, 0.718, 9.222], [1.773, 3.64, 9.704], [7.77, 0.373, 6.178], [4.191, 5.452, 5.706], [5.916, 3.512, 11.598], [1.474, 7.513, 7.552], [2.101, 4.028, 13.412], [8.383, 5.905, 6.0], [7.542, 0.557, 7.774], [5.347, 9.317, 7.526], [9.937, 8.491, 5.79], [5.214, 8.133, 8.64], [2.143, 9.734, 5.715], [0.086, 2.885, 11.394], [9.166, 5.993, 18.797], [3.898, 8.316, 9.523], [9.166, 9.239, 11.099], [5.153, 6.782, 7.725], [8.458, 3.424, 7.865], [1.647, 0.945, 10.641], [2.932, 2.97, 8.779], [3.829, 10.25, 11.226], [5.375, 6.476, 6.128], [3.561, 2.081, 12.254], [8.534, 5.994, 7.625], [2.352, 7.951, 11.532], [9.028, 3.075, 6.367], [3.82, 5.099, 11.543], [9.86, 4.777, 9.585], [8.937, 9.77, 5.879], [0.964, 5.653, 11.266], [9.098, 7.178, 5.253], [3.725, 9.862, 5.274], [1.899, 6.135, 6.772], [7.643, 1.815, 13.07], [8.52, 4.809, 8.735], [6.544, 7.799, 11.332], [2.922, 4.879, 6.534], [5.168, 9.394, 5.897], [10.449, 7.977, 7.244], [1.386, 3.859, 14.92], [0.84, 8.941, 5.01], [6.435, 7.974, 9.709], [9.782, 1.395, 9.36], [9.863, 0.143, 11.662], [0.092, 1.352, 10.79], [6.382, 10.398, 5.464], [2.355, 1.893, 7.726], [1.135, 7.199, 10.73], [3.883, 2.064, 9.726], [7.304, 2.482, 11.682], [8.192, 1.866, 5.67], [3.218, 1.188, 10.94], [2.261, 3.598, 5.742], [1.479, 7.196, 9.142], [8.988, 4.465, 5.515], [0.538, 4.242, 10.548], [6.947, 4.8, 11.175], [3.958, 2.428, 24.714], [9.379, 0.755, 21.386], [2.669, 4.181, 25.084], [0.234, 7.555, 19.436], [1.293, 4.18, 23.614], [0.171, 9.43, 23.317], [7.95, 5.923, 23.123], [7.945, 9.425, 23.123], [1.032, 2.386, 19.634], [3.955, 9.428, 24.714], [3.841, 8.727, 19.42], [5.424, 5.929, 23.316], [5.109, 7.678, 25.135], [3.902, 6.201, 19.433], [2.697, 9.428, 23.131], [4.956, 4.286, 19.024], [1.591, 7.603, 21.305], [8.008, 5.872, 20.958], [5.166, 9.052, 17.022], [7.915, 7.677, 25.075], [6.803, 0.702, 21.42], [9.625, 6.087, 15.888], [1.292, 7.681, 23.616], [8.933, 2.128, 19.255], [2.664, 0.678, 25.086], [2.652, 9.493, 20.981], [6.727, 7.661, 21.493], [3.961, 5.928, 24.712], [8.783, 3.791, 17.452], [6.544, 4.179, 23.609], [4.199, 7.581, 21.607], [10.356, 7.681, 25.139], [5.111, 4.178, 25.136], [2.667, 7.681, 25.087], [2.139, 2.62, 15.685], [6.524, 3.071, 19.504], [9.204, 9.428, 24.707], [2.701, 5.932, 23.13], [0.173, 2.43, 23.318], [5.42, 9.43, 23.319], [1.573, 4.125, 21.545], [9.205, 2.429, 24.707], [4.792, 10.426, 18.573], [10.077, 3.984, 18.948], [5.107, 0.679, 25.138], [2.728, 2.484, 20.855], [7.914, 0.681, 25.072], [10.354, 0.679, 25.136], [5.788, 5.117, 15.791], [0.512, 0.998, 17.716], [7.916, 4.181, 25.084], [6.313, 6.024, 19.69], [6.537, 0.68, 23.606], [7.947, 2.437, 23.124], [7.914, 9.522, 20.935], [0.176, 5.931, 23.323], [10.358, 4.177, 25.138], [3.818, 0.644, 20.338], [1.29, 0.68, 23.614], [9.205, 5.927, 24.71], [6.857, 4.256, 21.612], [9.205, 4.238, 20.777], [6.539, 7.68, 23.606], [6.265, 9.019, 19.595], [2.644, 5.742, 21.05], [5.073, 8.156, 11.914], [1.531, 0.682, 21.464], [2.699, 2.426, 23.132], [8.468, 2.91, 14.572], [5.421, 2.43, 23.318], [7.808, 2.512, 21.021], [6.474, 0.828, 18.166], [5.424, 6.989, 14.939], [4.111, 5.232, 17.149], [10.364, 3.472, 14.63], [8.992, 9.968, 19.317], [1.793, 5.297, 15.59], [1.994, 2.031, 17.526], [7.314, 4.411, 14.754], [10.402, 0.613, 19.821], [2.241, 5.643, 17.43], [4.044, 4.121, 20.918], [4.717, 4.266, 14.179], [9.773, 8.178, 17.754], [3.779, 3.876, 12.733], [5.96, 3.571, 17.173], [1.066, 9.488, 19.662], [6.943, 6.248, 17.056], [5.947, 9.723, 14.384], [8.699, 6.896, 17.05], [5.215, 7.539, 20.144], [3.376, 2.992, 18.821], [1.754, 7.328, 17.646], [1.212, 5.677, 19.457], [1.144, 3.981, 17.628], [6.11, 8.536, 15.589], [9.201, 7.666, 20.81], [7.437, 2.412, 17.708], [7.905, 8.355, 15.947], [3.324, 0.721, 17.489], [7.838, 8.646, 11.867], [7.898, 1.729, 16.001]]}, "run_times": ["melt and quench of 2 cells with the learned potential PET-MAD, 64 runs (174 atoms): 2,181 to 5,642 s each on 4 vCPUs (AMD EPYC, Intel Xeon).", "r²SCAN relaxation, 128 runs (174 atoms): 111 to 949 s each on 16 vCPUs (AMD EPYC, Intel Xeon).", "HSE06 single point, 4 runs (174 atoms): 442 to 530 s each on 16 vCPUs (AMD EPYC)."]}